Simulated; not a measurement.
{"formula": "Fe3Ga", "space_group": "Pm-3m", "property": "optical response and colour of a metal", "method": {"name": "r²SCAN", "program": "dft", "known_error": "In our tests on 21 metals, its reflectance near 633 nm missed the measured one by 4 percentage points in the median, but by 19 to 28 in copper, TiN and AuAl₂, and in an earlier test by 38 in VN."}, "notes": ["The spectrum is that of independent particles, without local fields or spin–orbit coupling. The free electrons' damping isn't calculated, but taken as 0.1 eV. The transitions between bands are smeared by 0.1 eV, and their lifetimes, which would smooth peaks and dips, are left out.", "A reflectance is a flat surface's at normal incidence, and the colour is that of its mirror reflection in daylight. They and ε are means over polarisations. The film is free-standing and has that mean ε, and the sunlight is AM1.5G. The sphere is far smaller than the wavelength, and a value for a range is a mean over photon energy.", "These are the figures of the magnetic order that is given, and can change much with that order. The plasma energy and colour can be far off if the moments are false.", "The lowest plasmon is taken as the first energy at which ε₁ rises through zero with an ε₂ under 2, or under 5 if that zero is sharp. The strongest peak of energy loss can lie far higher. Over 8 eV ε₁ often grazes zero, so the plasmon can be many eV wide, and another zero could have counted. Its energy hasn't been tested against measurement.", "The remaining notes are on the crystal's structure and ground state.", "r²SCAN can give a metal moments that are too large, or that the real one lacks, and can choose the wrong order."], "caution": "The crystal's structure or ground state is in some doubt; see the notes after the results.", "structure": {"cell": {"a": 3.642}, "sites": [["Fe", "3c", 0, 0.5, 0.5], ["Ga", "1a", 0, 0, 0]], "relaxed_in": "r²SCAN", "starting_structure": "a measured one from the Crystallography Open Database"}, "values": {"unscreened_plasma_energy_of_free_electrons_eV": 3.69, "lowest_plasmon_eV": 18.24, "interband_onset_eV": null, "reflectance_percent": {"450 nm": 57, "550 nm": 65, "633 nm": 72, "650 nm": 72}, "permittivity_at_633_nm": {"ε1": -18, "ε2": 28}, "interband_ε2": {"0.5 eV": 26, "0.75 eV": 46, "1 eV": 61, "1.25 eV": 48, "1.5 eV": 49, "2 eV": 25, "3 eV": 14, "5 eV": 6.6}, "plasmonic_quality_−ε1/ε2_at_633_nm": 0.64, "colour_CIELAB": {"L*": 85, "a*": 2, "b*": 8, "C*": 8}, "sunlight_absorbed_by_an_opaque_piece_percent": 35, "daylight_through_a_10_nm_film_percent": 20, "absorption_of_a_small_sphere_in_water_um2_per_um3": {"400 to 700 nm": 15, "700 to 1350 nm": 2.8}, "mean_interband_ε2_from_800_to_2500_nm": 48}, "ground_state": {"method": "r²SCAN", "program": "dft", "energy_above_hull_meV_per_atom": 0, "magnetic_order": "ferromagnetic"}, "notes_on_the_results": {"notes": ["The mean ε₁ first rises through zero at 0.45 eV, but with an ε₂ of 38 that is too damped to count as a plasmon. The lowest zero that is sharp, or has little loss, is the plasmon at 18.24 eV.", "Up to 8 eV, the mean ε₂ of the transitions between bands has a local peak of 62 at 1.0 eV. It is already over 1 at 0.3 eV, the lowest energy that is looked at, so no onset is given. A clear window, in which it stays under 1 just above the plasmon, is looked for only where the plasmon lies under 5 eV.", "Between 0.5 and 5 eV, a small sphere of it in water absorbs with its most prominent peak at 4.04 eV, where its cross-section for each volume is 56 μm² per μm³ and ε is −1.4 + 7.1i. By 5 eV that cross-section has risen further, to 69. The sphere's plasmon needs ε₁ near −3.5 and a small ε₂.", "The remaining notes are on the crystal's structure and ground state.", "Only estimates put some other structures of this formula higher, so one may still be lower. They rest partly on a stored DFT result in the DFT code's r²SCAN, and partly on a structure that a learned potential relaxed, and DFT didn't."]}, "run_times": {"this_property": ["r²SCAN single point with independent-particle optics (4 atoms, 4,394 k-points, 32 empty bands, spin-polarised): 7.7 min on 4 vCPUs (Intel Xeon)."]}}